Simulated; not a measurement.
{"formula": "CaCu2O3", "space_group": "Pmmn", "property": "lattice thermal conductivity", "of": {"temperature_K": 300}, "method": {"name": "the phonons' Boltzmann equation with three-phonon, four-phonon and isotope scattering but none by spins, and wave-like tunnelling between branches, on forces from r²SCAN", "program": "Our DFT code, phono3py 4.13 and FourPhonon 1.3, with our own scripts for the force constants", "known_error": "In our test of r²SCAN near 300 K on 44 crystals that are bonded in three dimensions, it lay typically 13% above single crystals' measured values and 50% above polycrystals', and one in ten was off by a factor of 2. None of those was a metal or a magnet, or held hydrogen."}, "notes": ["The crystal is taken as perfectly ordered, and any mixing of its elements on one kind of site, as in a solid solution, would usually lower the conductivity, and greatly if their masses differ widely.", "The conductivity is a mean over directions, for the perfect lattice as it is at 0 K, whether or not that survives to this temperature.", "The force constants were fitted to the forces in 58 randomly displaced supercells, with Born charges found by perturbation theory in our DFT code with PBEsol+U, on the crystal as relaxed in that.", "The strongest bonds set the cubic forces' share, which says little of a loosely held atom.", "The carriers' medians are weighted by the heat that each mode carries, and that of the free path needn't be the product of the other two. These medians follow whichever modes still carry the heat, so more scattering can raise them.", "The carriers' speed along a direction is only its part that way, and the figures that name no direction are of the mean.", "Branches are counted from the lowest at each wavevector.", "The phonons' mesh has 715 wavevectors, and a listed mode's share of the heat is that of all its equivalent wavevectors together. The modes nearest Γ also stand for the longer waves that the mesh misses, so their shares, and those of the lowest frequencies, depend on the mesh.", "Tunnelling between branches is in the conductivity, and is left out of the shares of the heat and of the medians. Tunnelling isn't calculated again for any figure in grains, with one isotope or without four-phonon scattering.", "The grains' walls are taken to scatter every phonon.", "The heat capacity and the diffusivity too are the vibrations' alone.", "Wavevectors q are in the reciprocal axes of the conventional cell.", "The remaining notes are on the crystal's structure and ground state.", "r²SCAN can choose the wrong magnetic order, or give one to a crystal that really has none."], "caution": "The crystal's structure or ground state is in some doubt; see the notes after the results.", "structure": {"origin_choice": 2, "cell": {"a": 4.046, "b": 10.249, "c": 3.524}, "sites": [["Ca", "2a", 0.25, 0.25, 0.1164], ["Cu", "4e", 0.25, 0.5846, 0.377], ["O", "2b", 0.25, 0.75, 0.1526], ["O", "4e", 0.25, 0.0844, 0.5908]], "relaxed_in": "r²SCAN", "starting_structure": "a calculated one from the Materials Project"}, "values": {"conductivity_W_per_m_K": 7.8, "conductivity_by_axis_W_per_m_K": {"a": 10, "b": 9.6, "c": 3.6}, "isotopically_pure_conductivity_W_per_m_K": 7.9, "conductivity_in_100_nm_grains_W_per_m_K": 5.3, "lattice_thermal_diffusivity_mm2_per_s": 2.8, "isochoric_heat_capacity_MJ_per_m3_K": 2.78, "heat_carriers": {"median_free_path_nm": 17, "median_speed_km_per_s": 2.8, "median_lifetime_ps": 6.9, "percent_of_heat_capacity_that_carries_half_the_heat": 1.6}, "heat_carriers_along_the_best_direction": {"median_speed_km_per_s": 2.2, "median_lifetime_ps": 3.8, "percent_of_heat_capacity_that_carries_half_the_heat": 3.0}, "heat_carriers_along_the_worst_direction": {"median_speed_km_per_s": 1.6, "median_lifetime_ps": 11, "percent_of_heat_capacity_that_carries_half_the_heat": 0.54}, "frequency_below_which_heat_is_carried_cm-1": {"50%": 75, "90%": 216}, "percent_of_heat_by_frequency_cm-1": {"0 to 50": 36, "50 to 100": 27, "100 to 150": 18, "150 to 200": 7, "200 to 250": 5, "250 to 300": 2, "300 to 350": 1, "over 350": 4}, "percent_of_heat_by_branch": {"1": 12, "2": 30, "3": 15, "4": 7, "5": 7, "6": 5, "7 to 36": 23}, "modes_that_carry_the_most_heat": [{"branch": 2, "at": "q = (0, 1/5, 0)", "equivalent_wavevectors": 2, "frequency_cm-1": 27, "speed_km_per_s": 4.2, "lifetime_ps": 260, "percent_of_heat": 8.1}, {"branch": 2, "at": "q = (0, 1/5, 1/13)", "equivalent_wavevectors": 4, "frequency_cm-1": 31, "speed_km_per_s": 3.7, "lifetime_ps": 96, "percent_of_heat": 4.5}, {"branch": 2, "at": "q = (1/11, 0, 0)", "equivalent_wavevectors": 2, "frequency_cm-1": 31, "speed_km_per_s": 4.0, "lifetime_ps": 120, "percent_of_heat": 4.2}, {"branch": 2, "at": "q = (1/11, 0, 1/13)", "equivalent_wavevectors": 4, "frequency_cm-1": 33, "speed_km_per_s": 3.7, "lifetime_ps": 44, "percent_of_heat": 2.2}, {"branch": 3, "at": "q = (0, 2/5, 1/13)", "equivalent_wavevectors": 4, "frequency_cm-1": 56, "speed_km_per_s": 3.9, "lifetime_ps": 46, "percent_of_heat": 1.9}, {"branch": 3, "at": "q = (0, 2/5, 0)", "equivalent_wavevectors": 2, "frequency_cm-1": 54, "speed_km_per_s": 4.1, "lifetime_ps": 65, "percent_of_heat": 1.5}, {"branch": 2, "at": "q = (0, 0, 1/13)", "equivalent_wavevectors": 2, "frequency_cm-1": 16, "speed_km_per_s": 2.2, "lifetime_ps": 150, "percent_of_heat": 1.5}, {"branch": 3, "at": "q = (0, 0, 1/13)", "equivalent_wavevectors": 2, "frequency_cm-1": 28, "speed_km_per_s": 3.7, "lifetime_ps": 39, "percent_of_heat": 1.1}], "heat_capacity_weighted_anharmonic_linewidth_percent_of_frequency": 2.4, "cubic_forces_at_classical_thermal_displacements_percent_of_harmonic": 20, "four_phonon_percent_of_heat_carrying_phonons_scattering": 7, "tunnelling_percent_of_conductivity": 4}, "ground_state": {"method": "r²SCAN", "program": "our DFT code", "energy_above_hull_meV_per_atom": 36, "magnetic_order": "antiferromagnetic"}, "notes_on_the_results": {"notes": ["The forces are those of the antiferromagnetic state that was calculated, at 0 K. Its spins then have less symmetry than the crystal, so the fit averages the force constants over their domains, and misses the harmonic forces by 0.9%. Heat that the spins carry is left out, and so is their scattering of phonons. That scattering would lower the lattice's part, above all where the spins are disordered. In our test at 300 K, MnF₂, MnO and MnTe, and NiO and Fe₂O₃ with a U, came out at 0.7 to 1.4 times their measured conductivities, but Cr₂O₃ at 3.4 times.", "The conductivity would be 7% higher without four-phonon scattering, and 3% lower in the relaxation-time approximation.", "Our own correction for the longest sound waves, which phono3py's mesh samples poorly, gives 11% of the conductivity.", "A separate calculation of its harmonic spectrum, by frozen waves, found no imaginary mode at its own wavevectors.", "The remaining notes are on the crystal's structure and ground state.", "An estimate puts this formula's other structure higher. It rests on a stored DFT result in VASP's r²SCAN, shifted by a fit to the scale of our DFT code's r²SCAN. Only the shift depends on a structure that a learned potential relaxed.", "Without a U, the gap in r²SCAN of a compound with moments on an open d shell can be several times too narrow."]}, "run_times": {"this_property": ["Drawing of randomly displaced supercells: 2 s on 4 vCPUs (AMD EPYC).", "Our DFT code, r²SCAN single point, 62 runs (spin-polarised): from 30 s (72 atoms, 2×2×2 k-mesh) to 2.4 min (120 atoms, 2×2×2 k-mesh) on 16 vCPUs, summing to 65 min.", "Our DFT code, PBEsol+U single point, 4 runs (24 atoms, spin-polarised): from 10 s (18 k-points, light settings) to 20 s (40 k-points) on 4 vCPUs (AMD EPYC), summing to 62 s.", "Our DFT code, PBEsol+U single point (24 atoms, 144 k-points, spin-polarised): 17 s on 16 vCPUs (AMD EPYC).", "Our DFT code, PBEsol+U search for the lowest filling of the orbitals, 2 runs (24 atoms, 8 k-points, spin-polarised, light settings): 8 to 18 s each on 4 vCPUs (AMD EPYC).", "Our DFT code, PBEsol+U relaxation (24 atoms, 40 k-points, spin-polarised, 6 steps): 14 s on 16 vCPUs (AMD EPYC).", "Our DFT code, PBEsol+U single point with band energies, 3 runs (24 atoms, 144 k-points, spin-polarised): from 13 s (bands at 20 k-points) to 30 s (bands at 100 k-points) on 16 vCPUs (AMD EPYC), summing to 63 s.", "Our DFT code, PBEsol+U DFPT permittivity and Born charges with their ground state (24 atoms, 84 k-points, 128-point k-mesh for the field's response in a reduced basis, spin-polarised): 8.6 min on 16 vCPUs (AMD EPYC).", "phono3py and FourPhonon, phonon Boltzmann transport with three-phonon scattering and randomly sampled four-phonon processes, after a fit of force constants to given forces (12 atoms, 715 three-phonon q-points): 3.2 min on 16 vCPUs (AMD EPYC).", "Together these used 21 vCPU-hours."]}}